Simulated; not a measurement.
{"formula": "Eu3In2P4", "space_group": "Pnnm", "property": "relaxed structure and ground state", "method": {"name": "optB88-vdW", "program": "VASP 6.6.1", "in_general": "The crystal is relaxed with density functional theory in VASP, a plane-wave PAW code, using optB88-vdW, a nonlocal van der Waals functional, with spin. DFT starts from a learned potential's guess (PET-MAD or PET-OMat) where that lies near the starting structure, and from the starting structure too where the guess goes far. A few collinear magnetic orders are tried wherever a moment survives, and the relaxation keeps the starting symmetry unless such an order lowers it. All this is at 0 K, for perfectly ordered crystals, without zero-point energy, spin–orbit coupling or a Hubbard U. VASP gives the energies, forces and stresses, and our own optimiser moves the atoms and the cell, with the stress corrected for the finite cutoff."}, "caution": "Some of these results are doubtful; see the notes after them.", "values": {"volume_Å3_per_atom": 25.0, "density_g_per_cm3": 5.97, "formation_energy_eV_per_atom": -0.938, "band_gap_eV": 0.0, "magnetic_order": "ferromagnetic", "net_spin_moment_μB_per_formula_unit": 20.88, "largest_atomic_spin_moment_μB": 6.74}, "structure": {"cell": {"a": 6.525, "b": 15.951, "c": 4.324}, "sites": [["Eu", "2a", 0, 0, 0], ["Eu", "4g", 0.2985, 0.1978, 0], ["In", "4g", 0.1455, 0.4109, 0], ["P", "4g", 0.2231, 0.8282, 0], ["P", "4g", 0.2513, 0.5713, 0]], "relaxed_in": "optB88-vdW", "starting_structure": "a measured one from the Crystallography Open Database", "before_relaxation": {"space_group": "Pnnm", "cell": {"a": 6.699, "b": 16.097, "c": 4.271}, "sites": [["Eu", "2a", 0, 0, 0], ["Eu", "4g", 0.2901, 0.1985, 0], ["In", "4g", 0.1376, 0.4138, 0], ["P", "4g", 0.2395, 0.8324, 0], ["P", "4g", 0.2425, 0.5687, 0]]}}, "measured": ["Measured at 90 K: a = 6.699 Å, b = 16.097 Å and c = 4.271 Å (Jiang et al., Inorganic Chemistry, 2005; COD 4309280). The relaxed volume is 2.3% smaller. In the measured cell, the relaxed fractional coordinates put every atom within 0.13 Å of its measured place."], "notes_on_the_results": {"notes": ["Relaxed Eu₃In₂P₄: space group Pnnm, 18 atoms in the primitive cell, 25.00 Å³ per atom, 5.97 g/cm³", "Neighbours: Eu1 has 6 P (4 at 2.93 and 2 at 3.10 Å), 4 In at 3.47 Å and 2 Eu at 3.71 Å [EuP₆ octahedron, angles 85 to 95°]. Eu2 has 6 P at 2.98 to 3.43 Å, 3 In (1 at 3.54 and 2 at 3.58 Å) and 1 Eu at 3.71 Å [EuP₆ octahedron, uneven bonds, angles 79 to 98°]. In has 4 P (1 at 2.60, 1 at 2.65 and 2 at 2.67 Å), 1 In at 3.42 Å and 5 Eu (2 at 3.47, 1 at 3.54 and 2 at 3.58 Å) [InP₄ tetrahedron, angles 99 to 113°]. P1 has 2 In at 2.67 Å (108° apart) and 5 Eu at 3.00 to 3.43 Å. P2 has 2 In at 2.60 and 2.65 Å (81° apart) and 4 Eu (2 at 2.93 and 2 at 2.98 Å).", "Formation energy: −0.938 eV per atom, from bcc Eu (space group Im-3m, antiferromagnetic in optB88-vdW), tetragonal In (space group I4/mmm) and black P (space group Cmce; measured enthalpies usually start from red P or else from white P, which lies higher).", "Magnetism: ferromagnetic, with a net moment of 20.88 μB per formula unit (μ₀M = 1.082 T). The moments within atomic spheres, whose radii are about 0.4 of each atom's shortest bond and so grow with it, are Eu1 6.67, Eu2 6.74, P2 −0.04 μB.", "This is the lowest state found from 17 collinear starts. On the structure relaxed from parallel spins, rougher runs with fewer k-points give the states these energies in meV per Eu, by the share of pairs that are opposed: parallel, −16.4; 1/4 of Eu1–Eu2 at 3.71 Å, half of Eu2–Eu2 at 4.25 Å and half at 6.84 Å, −9.0; half of Eu1–Eu2 at 3.71 Å, none of Eu2–Eu2 at 4.25 Å and none at 6.84 Å, −8.3; all of Eu1–Eu2 at 3.71 Å, none of Eu2–Eu2 at 4.25 Å and none at 6.84 Å, 0. With the full k-points, and relaxed only where that promised a gain, the best other state lies 7.0 meV per Eu higher. The list leaves out further states, from −7.4 up.", "Band gap (optB88-vdW): none, as the valence and conduction bands overlap, by at least 0.44 eV. The density of states at the Fermi level, averaged over about 0.1 eV, is 0.25 per eV per atom. Its spin polarisation is 60%, in favour of the majority spin. But optB88-vdW puts europium's filled 4f states too high, which often closes a gap, and makes what is said of the two spins unreliable. The electrons here nearly fill whole bands, so the real crystal may well be a semiconductor."], "on_the_method": {"caveats": ["The density of states at the Fermi level, averaged over about 0.1 eV, is 0.25 per eV per atom. Its spin polarisation is 60%, in favour of the majority spin. But optB88-vdW puts europium's filled 4f states too high, which often closes a gap, and makes what is said of the two spins unreliable."]}}, "run_times": {"this_calculation": ["VASP, optB88-vdW single point, 22 runs (spin-polarised): from 3.5 min (18 atoms, 12 k-points, light settings) to 51 min (36 atoms, 32 k-points, light settings) on 32 vCPUs, summing to 5.4 h.", "The learned potential PET-OMat, finite-difference Hessian to precondition DFT's relaxation (18 atoms): 9 s on 4 vCPUs (Intel Xeon).", "VASP, optB88-vdW relaxation (18 atoms, 48 k-points, spin-polarised, 8 steps): 79 min on 32 vCPUs (Intel Xeon).", "VASP, optB88-vdW single point with band energies (18 atoms, 100 k-points, bands at 90 k-points, spin-polarised): 50 min on 32 vCPUs (AMD EPYC).", "Together these used 240 vCPU-hours."]}}